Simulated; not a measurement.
{"formula": "BaTb2Mn2O7", "space_group": "C2/m", "property": "orbital make-up of the electronic states", "method": {"name": "r²SCAN+U (U = 1.7 eV on Mn), with Löwdin's projections of the states", "program": "our DFT code", "known_error": "In our tests on eleven compounds of Cr to Ni, VASP's U, which acts on other orbitals than our DFT code's, gave the d states 1 to 9 points more of the valence edge, in one made the lowest empty state another band's, and moved the d states' centre up by up to 0.4 eV and the anion's p down by up to 0.6 in the five where those were compared, while another choice of orbitals often changes a share by 10 to 60% of itself."}, "notes": ["Our DFT code projects the states on free atoms' orbitals, made orthogonal by Löwdin's method, and our own script averages over energy, so counts and shares are approximate.", "A shell's centre is the mean energy of the middle 80% of its filled states, over all its element's atoms, and its marks are the means around their 10% and 90% points. Its count includes its share of the bonds, so a formally empty shell has one too.", "What a shell has below the lowest energy that is counted, as in the 2s bands of N, O and F, is left out, so its count can be short.", "Energies are from the Fermi level, and states are counted down to −12 eV, or −17 for Ba 5p. A shell may have gaps between its marks, so its centre is a mean and needn't be a level. Weight in a distant band can pull a mark far out, and the centre too.", "The U lowers the filled states of the shell that it acts on and raises the empty ones, so these figures depend on its size.", "Densities of states are of both spins, and are converged to about 5%, except beside narrow peaks and in dips. Those at the Fermi level are averaged over about 0.1 eV, so beside a steep edge they take in its tail.", "The rest of the states lies in shells that aren't named, such as most elements' outer s, or in no orbital, as between the atoms. Most metals' empty p shells aren't projected on, so their neighbours' counts and shares take in part of that weight.", "The empty d shell of Ba is projected on for the shares, and not for the counts.", "The d shells of Ba and Tb are wide enough to take in part of the neighbours' states, so their weight in the filled states and at the Fermi level can be too high.", "These states are calculated without spin–orbit coupling, which would split Ba 5p.", "The remaining notes are on the crystal's structure and ground state.", "Tb is calculated as trivalent, with its 4f electrons held in the core, so their moment and levels are left out. Its PAW file is pslibrary's, regenerated with an added f projector that was set by agreement with VASP.", "r²SCAN+U can choose the wrong magnetic order, or give one to a crystal that really has none."], "caution": "The crystal's structure or ground state is in some doubt; see the notes after the results.", "values": {"filled_shells": {"Ba 5p": {"electrons_per_atom": 5.9, "centre_eV": -12.16, "lower_mark_eV": -12.5, "upper_mark_eV": -10.5}, "Tb 5d": {"electrons_per_atom": 1.2, "centre_eV": -4.39, "lower_mark_eV": -6.2, "upper_mark_eV": -2.8}, "Mn 3d": {"electrons_per_atom": 4.9, "centre_eV": -4.4, "lower_mark_eV": -6.4, "upper_mark_eV": -1.6}, "O 2p": {"electrons_per_atom": 5.0, "centre_eV": -3.93, "lower_mark_eV": -6.1, "upper_mark_eV": -2.3}}, "states_at_the_fermi_level_per_eV_per_atom": 0.087, "mean_states_per_eV_per_atom_in_ranges_from_the_fermi_level": {"−1.5 to 0 eV": 0.098, "−0.3 to 0 eV": 0.08, "0 to 0.3 eV": 0.1, "0 to 1.5 eV": 0.094}, "shares_at_the_fermi_level_percent": {"Mn 3d": 48, "O 2p": 44, "Tb 5d": 2, "the rest": 6}, "states_at_the_fermi_level_per_eV_per_atom_of_its_element": {"Ba 5d": 0.003, "Tb 5d": 0.009, "Mn 3d": 0.25, "O 2p": 0.066}}, "structure": {"cell": {"a": 5.582, "b": 19.807, "c": 5.508, "beta": 89.98}, "sites": [["Ba", "4i", 0.2418, 0, 0.2536], ["Tb", "8j", 0.2243, 0.1831, 0.2685], ["Mn", "8j", 0.2456, 0.3964, 0.2457], ["O", "4g", 0, 0.1073, 0], ["O", "4g", 0, 0.3744, 0], ["O", "4h", 0, 0.1005, 0.5], ["O", "4h", 0, 0.3825, 0.5], ["O", "4i", 0.2785, 0, 0.7619], ["O", "8j", 0.1784, 0.21, 0.7225]], "relaxed_in": "r²SCAN+U (U = 1.7 eV on Mn)", "starting_structure": "a calculated one from the Materials Project"}, "ground_state": {"method": "r²SCAN+U", "program": "our DFT code", "energy_above_hull_meV_per_atom": 14, "magnetic_order_without_4f_moments": "ferromagnetic", "kind_of_order_is_decided_in_this_method": false}, "notes_on_the_results": {"notes": ["Within 1.5 eV of the Fermi level the density of states, per eV and atom and averaged over about 0.1 eV, is highest (0.17) at +0.65 eV. It stays above half of that from +0.53 to +0.83 eV. Within 1.5 eV of the Fermi level it is lowest (0.044) at the upper end of that range.", "The remaining notes are on the crystal's structure and ground state.", "The magnetic order is undecided, since the lowest states are too close to rank with confidence.", "The electrons with a U may settle in several states, and this is the lowest that a search found in this cell.", "The crystal comes out as a metal with its U, which suits insulators: a U favours moments, and an order of charges or orbitals that would open a gap can be missed."]}, "run_times": {"this_property": ["Our DFT code, r²SCAN+U single point with density of states, 2 runs (24 atoms, 7×7×7 k-mesh, 12×12×12 k-mesh for the density of states, spin-polarised): 5.7 to 6.1 min each on 16 vCPUs (AMD EPYC).", "Of these, the runs added for the analysis of the shells (methods run: r²SCAN+U) used 97 vCPU-minutes.", "Of these, the runs added for the analysis of the Fermi level (methods run: r²SCAN+U) used 91 vCPU-minutes.", "A calculation may also rest on runs that weren't added for it."]}}